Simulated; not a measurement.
{"formula": "Y6In5Sn", "space_group": "Immm", "property": "orbital make-up of the electronic states", "method": {"name": "r²SCAN, with Löwdin's projections of the states", "program": "our DFT code", "known_error": "In our tests on 61 crystals, our DFT code and VASP agreed within 0.05 eV on a centre and 1 point on a share nine times in ten, but another choice of orbitals often changes a share by 10 to 60% of itself, and typically moves a centre by 0.1 eV, or by 0.3 for an early metal's d and 0.7 for a metal's p."}, "notes": ["Our DFT code projects the states on free atoms' orbitals, made orthogonal by Löwdin's method, and our own script averages over energy, so counts and shares are approximate.", "A shell's centre is the mean energy of the middle 80% of its filled states, over all its element's atoms, and its marks are the means around their 10% and 90% points. Its count includes its share of the bonds, so a formally empty shell has one too.", "Energies are from the Fermi level, and states are counted down to −17 eV. A shell may have gaps between its marks, so its centre is a mean and needn't be a level. Weight in a distant band can pull a mark far out, and the centre too.", "Densities of states are of both spins, and are converged to about 5%, except beside narrow peaks and in dips. Those at the Fermi level are averaged over about 0.1 eV, so beside a steep edge they take in its tail.", "The rest of the states lies in shells that aren't named, such as most elements' outer s, or in no orbital, as between the atoms. Most metals' empty p shells aren't projected on, so their neighbours' counts and shares take in part of that weight.", "The d shell of Y is wide enough to take in part of the neighbours' states, so its weight in the filled states and at the Fermi level can be too high.", "These states are calculated without spin–orbit coupling, which would split In 5p and Sn 5p."], "values": {"filled_shells": {"Y 4d": {"electrons_per_atom": 2.1, "centre_eV": -2.15, "lower_mark_eV": -6.0, "upper_mark_eV": -0.3}, "In 5s": {"electrons_per_atom": 1.2, "centre_eV": -5.96, "lower_mark_eV": -7.4, "upper_mark_eV": -2.9}, "In 5p": {"electrons_per_atom": 2.2, "centre_eV": -2.36, "lower_mark_eV": -5.5, "upper_mark_eV": -0.8}, "Sn 5s": {"electrons_per_atom": 1.4, "centre_eV": -7.89, "lower_mark_eV": -8.7, "upper_mark_eV": -4.5}, "Sn 5p": {"electrons_per_atom": 2.9, "centre_eV": -2.67, "lower_mark_eV": -4.8, "upper_mark_eV": -1.2}}, "states_at_the_fermi_level_per_eV_per_atom": 0.47, "mean_states_per_eV_per_atom_in_ranges_from_the_fermi_level": {"−1.5 to 0 eV": 0.51, "−0.3 to 0 eV": 0.49, "0 to 0.3 eV": 0.58, "0 to 1.5 eV": 1.09}, "shares_at_the_fermi_level_percent": {"Y 4d": 59, "In 5p": 20, "In 5s": 7, "Sn 5p": 4, "Sn 5s": 1, "the rest": 9}, "states_at_the_fermi_level_per_eV_per_atom_of_its_element": {"Y 4d": 0.56, "In 5s": 0.075, "In 5p": 0.23, "Sn 5s": 0.073, "Sn 5p": 0.22}}, "structure": {"cell": {"a": 5.343, "b": 7.435, "c": 16.041}, "sites": [["Y", "4g", 0, 0.2533, 0], ["Y", "8l", 0, 0.248, 0.335], ["In", "2b", 0, 0.5, 0.5], ["In", "4i", 0, 0, 0.1661], ["In", "4j", 0.5, 0, 0.3281], ["Sn", "2c", 0.5, 0.5, 0]], "relaxed_in": "r²SCAN", "starting_structure": "a calculated one from the Alexandria database"}, "ground_state": {"method": "r²SCAN", "program": "our DFT code", "energy_above_hull_meV_per_atom": 80, "magnetic_order": "none"}, "notes_on_the_results": {"notes": ["Within 1.5 eV of the Fermi level the density of states, per eV and atom and averaged over about 0.1 eV, is highest (1.60) at +0.65 eV. It stays above half of that from +0.28 to +1.48 eV. Within 1.5 eV of the Fermi level it is lowest (0.47) at −0.95 eV."]}, "run_times": {"this_property": ["Our DFT code, r²SCAN single point with density of states (12 atoms, 7×7×7 k-mesh, 13×13×13 k-mesh for the density of states): 67 s on 16 vCPUs (AMD EPYC)."]}}